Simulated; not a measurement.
{"formula": "Ca2Mg6Zn", "space_group": "C2/m", "property": "optical response and colour of a metal", "method": {"name": "r²SCAN", "program": "dft", "known_error": "In our tests on 21 metals, its reflectance near 633 nm missed the measured one by 4 percentage points in the median, but by 19 to 28 in copper, TiN and AuAl₂, and in an earlier test by 38 in VN."}, "notes": ["The spectrum is that of independent particles, without local fields or spin–orbit coupling. The free electrons' damping isn't calculated, but taken as 0.1 eV. The transitions between bands are smeared by 0.1 eV, and their lifetimes, which would smooth peaks and dips, are left out.", "A reflectance is a flat surface's at normal incidence, and the colour is that of its mirror reflection in daylight. They and ε are means over polarisations. The film is free-standing and has that mean ε, and the sunlight is AM1.5G. The sphere is far smaller than the wavelength, and a value for a range is a mean over photon energy.", "The lowest plasmon is taken as the first energy at which ε₁ rises through zero with an ε₂ under 2, or under 5 if that zero is sharp. The strongest peak of energy loss can lie far higher. Over 8 eV ε₁ often grazes zero, so the plasmon can be many eV wide, and another zero could have counted. Its energy hasn't been tested against measurement."], "values": {"unscreened_plasma_energy_of_free_electrons_eV": 4.59, "least_unscreened_plasma_energy_over_polarisations_eV": 4.05, "polarisation_of_plasmon_and_onset": "in the direction in which the crystal conducts best", "lowest_plasmon_eV": 10.25, "interband_onset_eV": null, "reflectance_percent": {"450 nm": 73, "550 nm": 75, "633 nm": 80, "650 nm": 80}, "permittivity_at_633_nm": {"ε1": -17, "ε2": 10}, "interband_ε2": {"0.5 eV": 119, "0.75 eV": 86, "1 eV": 48, "1.25 eV": 28, "1.5 eV": 19, "2 eV": 9.4, "3 eV": 5.2, "5 eV": 1.7}, "plasmonic_quality_−ε1/ε2_at_633_nm": 1.7, "colour_CIELAB": {"L*": 90, "a*": 1, "b*": 2, "C*": 3}, "sunlight_absorbed_by_an_opaque_piece_percent": 21, "daylight_through_a_10_nm_film_percent": 34, "width_of_hyperbolic_range_eV": 0.0, "absorption_of_a_small_sphere_in_water_um2_per_um3": {"400 to 700 nm": 19, "700 to 1350 nm": 2.5}, "mean_interband_ε2_from_800_to_2500_nm": 55}, "structure": {"cell": {"a": 10.39, "b": 6.478, "c": 6.906, "beta": 98.51}, "sites": [["Ca", "4i", 0.3393, 0, 0.1177], ["Mg", "4i", 0.1359, 0, 0.6979], ["Mg", "8j", 0.1124, 0.2624, 0.3441], ["Zn", "2a", 0, 0, 0]], "relaxed_in": "r²SCAN", "starting_structure": "a calculated one from the Alexandria database"}, "ground_state": {"method": "r²SCAN", "program": "dft", "energy_above_hull_meV_per_atom": 73, "magnetic_order": "none"}, "notes_on_the_results": {"notes": ["The free electrons' plasma energy is 4.59 eV (5.0 perpendicular to the ab plane, 4.7 along b and 4.1 along a). The plasmon is given for light polarised in the direction in which the crystal conducts best. With the transitions between bands, the lowest plasmon lies at 10.25 eV, where that polarisation's ε₁ rises through zero and ε₂, with the free electrons' part, is 0.15.", "For light polarised in the direction in which the crystal conducts best, the ε₂ of the transitions between bands is already over 1 at 0.3 eV, the lowest energy that is looked at, so no onset is given. A clear window, in which it stays under 1 just above the plasmon, is looked for only where the plasmon lies under 5 eV.", "At 633 nm, depending on the polarisation, the reflectance runs from 78 to 82%, a contrast of 4 points.", "The absorption of a small sphere of it in water has no strong, clear peak between 0.5 and 5 eV, but rises to 296 μm² per μm³ by 5 eV. The sphere's plasmon needs ε₁ near −3.5 and a small ε₂."]}, "run_times": {"this_property": ["r²SCAN single point with independent-particle optics (9 atoms, 245 k-points, 122 bands, k·p interpolation between the k-points): 1.8 min on 4 vCPUs (AMD EPYC)."]}}